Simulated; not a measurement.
{"material": "amorphous Nb₀.₈Ti₀.₂O₂.₄ on monolayer WS₂", "family": "amorphous insulators on monolayer channels", "design": {"channel": "WS2", "host": "Nb", "guest": "Ti", "share": 0.2, "nitrogen": 0}, "what": "one periodic stack of amorphous Nb₀.₈Ti₀.₂O₂.₄ and monolayer WS₂, with two interfaces", "formula": "Nb24Ti6W12H8O76S24", "method": "A stack is periodic, with one perfect trigonal prismatic sheet of 12 formula units between the two faces of a film of the insulator. The film was melted and quenched alone by the learned potential PET-MAD, with every mass set to 25 u, and four hydrogens on each face, which extra anions balance (two H₂O in an oxide). Restraints kept it within 21 Å, the anions apart, and each hydrogen on an anion near its face. That potential, with D3's dispersion, laid the sheet on the film and set the stack's height. Then r²SCAN+rVV10 relaxed its atoms for up to about eight steps at Γ, and r²SCAN at one other k-point lined up the sheet and the film's middle by the potentials at their atoms. The insulator's edges are medians over 6 cells of the glass alone, which PET-MAD quenched and r²SCAN relaxed. They are from PBE0 with 1/ε∞ of exact exchange, in one snapshot of PET-MAD's zero-point and 300 K vibrations. The sheet is cut from the 2H crystal, as r²SCAN+rVV10 relaxes that. Its edges are the free sheet's in HSE06, each moved as spin–orbit coupling moves r²SCAN's. The code is our DFT code, but for the crystal, the spin–orbit shifts and the glass's ε∞, which are VASP's.", "check_against_measurements": {"summary": "This method failed its check, against 20 barriers for holes by photoemission on MoS₂ and WS₂ of one or more layers. A change of insulator was 1.31 eV off (root mean square), where 0.5 was allowed and predicting no change gives 1.28. The values were 1.0 eV off, and the worst, one each of TiO₂ and ZnO, 2.5 eV. Three changes of channel on silica were 0.95 eV off, against 0.57. Six conduction edges by internal photoemission were from 0.4 eV too low to 1.4 eV too high. These figures are from before hydrogen was tethered to the anions in the melt. The channel's gap, which the barrier for electrons subtracts, is unchecked, as are the density, the permittivity and the bonds.", "properties": {}}, "caveats": ["The barriers rest on the dipoles of the film's faces, which the potential and the assumed amount of hydrogen set, and the standard errors leave that out. The potential feels no long-range field, and nothing keeps a film unpolarised. So a stack's barriers are for the film's middle, between faces whose own can differ by 2 eV. An insulator that is grown on a sheet may meet it quite differently, and its screening of the sheet's gap isn't included.", "A stack has a gap if r²SCAN gives it over 0.3 eV at its one k-point. The others are averaged in, and the mean is unsound if they are the majority.", "By our own rule, a cell is partly crystallised if its cations' strongest Bragg peak is over half a perfect crystal's. Glassy ones have 0.15 to 0.4 of it, and some lie between.", "The hybrid's gaps of these glasses can miss those of real films by about 2 eV either way. Silica's is 9.9 eV against a measured 8.9 (Afanas'ev and Stesmans, 2000).", "The quick quench leaves defects in some films, such as molecules of water, or silicon with under four anions."], "this_stack": {"electron_barrier_ev": 0.169, "hole_barrier_ev": 3.037, "r2scan_gap_at_one_k_point_ev": 1.762}, "mean_of_all_stacks": {"electron_barrier_ev": -0.095, "hole_barrier_ev": 3.3, "percent_with_a_gap": 100.0}, "partly_crystallised": false, "strongest_bragg_peak_of_the_cations": 0.255, "closest_pair_across_without_hydrogen": {"atoms": "S–O", "angstrom": 3.06}, "hydrogens_on_no_anion": 0, "oxygens_with_two_or_more_hydrogens": 3, "quench_ps": 14.1, "structure_from_learned_potential": {"lattice_angstrom": [[10.97, 0.0, 0.0], [-5.485, 9.5, 0.0], [0.0, 0.0, 24.835]], "sites_fractional": [["W", 0.168, 0.6761, 0.0596], ["S", 0.8346, 0.3429, 0.9961], ["S", 0.8344, 0.3433, 0.122], ["W", 0.3343, 0.0108, 0.0601], ["S", 0.0013, 0.6761, 0.9965], ["S", 0.0005, 0.6762, 0.1214], ["W", 0.1675, 0.1765, 0.0592], ["S", 0.834, 0.8427, 0.996], ["S", 0.8343, 0.8438, 0.1216], ["W", 0.3342, 0.5099, 0.0591], ["S", 0.0012, 0.1765, 0.996], ["S", 0.0006, 0.1763, 0.1221], ["W", 0.5012, 0.8434, 0.0598], ["S", 0.1683, 0.5108, 0.9963], ["S", 0.168, 0.5098, 0.1222], ["W", 0.5009, 0.3427, 0.0591], ["S", 0.1679, 0.0097, 0.9965], ["S", 0.1659, 0.0096, 0.1224], ["W", 0.6678, 0.6765, 0.0592], ["S", 0.3345, 0.3436, 0.9963], ["S", 0.3346, 0.3438, 0.1219], ["W", 0.8344, 0.01, 0.0589], ["S", 0.5011, 0.6769, 0.9966], ["S", 0.5013, 0.6764, 0.1221], ["W", 0.6678, 0.1761, 0.0592], ["S", 0.3337, 0.8447, 0.9981], ["S", 0.3344, 0.843, 0.1228], ["W", 0.8336, 0.5087, 0.059], ["S", 0.5006, 0.1757, 0.9964], ["S", 0.5022, 0.1775, 0.1225], ["W", 0.0007, 0.8434, 0.0589], ["S", 0.6677, 0.51, 0.9963], ["S", 0.6676, 0.5098, 0.1219], ["W", 0.0013, 0.3431, 0.0591], ["S", 0.6668, 0.0087, 0.9962], ["S", 0.6684, 0.0098, 0.1222], ["Nb", 0.5548, 0.045, 0.7684], ["Nb", 0.7528, 0.7469, 0.5276], ["O", 0.9481, 0.7576, 0.7383], ["Nb", 0.8708, 0.425, 0.6651], ["Nb", 0.7264, 0.924, 0.2914], ["O", 0.2204, 0.6098, 0.4268], ["O", 0.5174, 0.5092, 0.4133], ["O", 0.905, 0.732, 0.555], ["O", 0.9136, 0.9458, 0.3202], ["Ti", 0.2693, 0.4477, 0.3119], ["O", 0.6327, 0.793, 0.3576], ["O", 0.3327, 0.4739, 0.5977], ["Nb", 0.3904, 0.3118, 0.3786], ["O", 0.6929, 0.3994, 0.6813], ["O", 0.2012, 0.7081, 0.7654], ["Ti", 0.7419, 0.4454, 0.3505], ["Nb", 0.0286, 0.9912, 0.3801], ["O", 0.2109, 0.8621, 0.5789], ["O", 0.2574, 0.3988, 0.3814], ["O", 0.0951, 0.1886, 0.6712], ["Nb", 0.8105, 0.2851, 0.5312], ["O", 0.8669, 0.9352, 0.8518], ["O", 0.5415, 0.3034, 0.3522], ["O", 0.4859, 0.7989, 0.7531], ["O", 0.9213, 0.9934, 0.7459], ["O", 0.6938, 0.8127, 0.2367], ["O", 0.5209, 0.9532, 0.5942], ["O", 0.8302, 0.2435, 0.6813], ["O", 0.0221, 0.9329, 0.6516], ["O", 0.2167, 0.3571, 0.4863], ["Nb", 0.1005, 0.7448, 0.7129], ["O", 0.4702, 0.6835, 0.6595], ["O", 0.5018, 0.4803, 0.6812], ["Nb", 0.5306, 0.3432, 0.7307], ["Nb", 0.9344, 0.1482, 0.7079], ["O", 0.8484, 0.6874, 0.2334], ["O", 0.0808, 0.4505, 0.6661], ["O", 0.1766, 0.6016, 0.5745], ["Nb", 0.6089, 0.4173, 0.478], ["O", 0.5801, 0.2287, 0.7734], ["O", 0.2786, 0.7596, 0.6619], ["O", 0.2186, 0.1351, 0.3704], ["O", 0.5511, 0.4771, 0.777], ["O", 0.2638, 0.8215, 0.3616], ["O", 0.7346, 0.0571, 0.7668], ["O", 0.9929, 0.2935, 0.3883], ["O", 0.7953, 0.151, 0.5792], ["O", 0.3402, 0.1083, 0.6235], ["O", 0.9632, 0.5625, 0.3768], ["O", 0.7622, 0.6213, 0.3545], ["Nb", 0.1125, 0.4779, 0.7612], ["O", 0.6961, 0.7547, 0.7494], ["O", 0.3373, 0.2181, 0.7213], ["O", 0.39, 0.3863, 0.3019], ["O", 0.0892, 0.3514, 0.2845], ["O", 0.6469, 0.1267, 0.8581], ["O", 0.7176, 0.3988, 0.4249], ["O", 0.1804, 0.5339, 0.8288], ["O", 0.6013, 0.5329, 0.5471], ["O", 0.0139, 0.2809, 0.7659], ["O", 0.8333, 0.9404, 0.5484], ["O", 0.591, 0.8634, 0.8468], ["O", 0.752, 0.6293, 0.4652], ["O", 0.0669, 0.685, 0.4878], ["O", 0.4345, 0.6024, 0.8126], ["Ti", 0.2091, 0.0924, 0.6708], ["O", 0.7352, 0.1241, 0.4763], ["O", 0.6645, 0.4476, 0.2719], ["Nb", 0.2553, 0.5734, 0.636], ["Nb", 0.1053, 0.6994, 0.4114], ["O", 0.4002, 0.9334, 0.8107], ["O", 0.9268, 0.0261, 0.4288], ["Nb", 0.3653, 0.7344, 0.8202], ["Nb", 0.7165, 0.9903, 0.4292], ["O", 0.6927, 0.8115, 0.4603], ["O", 0.6494, 0.3084, 0.5259], ["O", 0.5178, 0.9015, 0.4182], ["Nb", 0.5278, 0.5739, 0.6137], ["Nb", 0.8578, 0.8305, 0.6897], ["O", 0.7637, 0.0788, 0.3616], ["O", 0.5998, 0.7547, 0.5703], ["O", 0.2216, 0.9396, 0.7029], ["O", 0.5371, 0.9239, 0.2976], ["O", 0.4327, 0.2776, 0.4536], ["O", 0.9596, 0.5111, 0.7374], ["O", 0.8308, 0.1104, 0.2633], ["Nb", 0.4275, 0.8104, 0.3517], ["Ti", 0.7317, 0.9005, 0.8023], ["O", 0.3512, 0.6367, 0.3151], ["Nb", 0.0606, 0.6943, 0.5635], ["Nb", 0.9099, 0.2545, 0.3191], ["Nb", 0.1301, 0.4112, 0.4436], ["Nb", 0.4936, 0.6202, 0.7409], ["Nb", 0.3808, 0.9515, 0.6339], ["O", 0.8819, 0.4361, 0.5868], ["Ti", 0.671, 0.6729, 0.4016], ["O", 0.735, 0.6928, 0.6431], ["O", 0.7859, 0.9691, 0.6594], ["O", 0.3505, 0.7414, 0.8965], ["O", 0.9717, 0.3835, 0.4903], ["Ti", 0.7087, 0.9577, 0.5935], ["O", 0.8229, 0.3568, 0.3109], ["O", 0.0411, 0.8409, 0.4059], ["O", 0.2825, 0.519, 0.7241], ["O", 0.5015, 0.0337, 0.6956], ["O", 0.0022, 0.6472, 0.6472], ["H", 0.7293, 0.5398, 0.2541], ["H", 0.8907, 0.6875, 0.1995], ["H", 0.5707, 0.4361, 0.275], ["H", 0.7993, 0.7411, 0.2286], ["H", 0.4395, 0.8028, 0.9136], ["H", 0.5857, 0.1471, 0.8787], ["H", 0.9586, 0.9667, 0.8366], ["H", 0.6304, 0.0339, 0.8708]]}, "structure_after_r2scan": {"lattice_angstrom": [[10.97, 0.0, 0.0], [-5.485, 9.5, 0.0], [0.0, 0.0, 24.835]], "sites_fractional": [["W", 0.1771, 0.6918, 0.0651], ["S", 0.8428, 0.3581, 0.0021], ["S", 0.843, 0.3586, 0.1286], ["W", 0.3431, 0.0257, 0.0657], ["S", 0.0099, 0.6915, 0.0019], ["S", 0.0103, 0.6919, 0.1275], ["W", 0.1761, 0.192, 0.0653], ["S", 0.843, 0.8587, 0.0017], ["S", 0.8439, 0.8592, 0.128], ["W", 0.3428, 0.5252, 0.0651], ["S", 0.0098, 0.1922, 0.0019], ["S", 0.0095, 0.1919, 0.1285], ["W", 0.5096, 0.8586, 0.0655], ["S", 0.1763, 0.525, 0.0018], ["S", 0.1767, 0.5251, 0.1285], ["W", 0.5097, 0.3587, 0.0653], ["S", 0.177, 0.0258, 0.002], ["S", 0.1757, 0.0251, 0.1285], ["W", 0.6766, 0.6922, 0.0652], ["S", 0.343, 0.3584, 0.0021], ["S", 0.3428, 0.3587, 0.1285], ["W", 0.8432, 0.0254, 0.0651], ["S", 0.5099, 0.692, 0.0021], ["S", 0.5094, 0.6914, 0.1284], ["W", 0.6764, 0.1918, 0.0655], ["S", 0.343, 0.8599, 0.0027], ["S", 0.3431, 0.8585, 0.1288], ["W", 0.8425, 0.5246, 0.0651], ["S", 0.5097, 0.1918, 0.0022], ["S", 0.51, 0.1924, 0.1288], ["W", 0.0099, 0.859, 0.0647], ["S", 0.6761, 0.5252, 0.0019], ["S", 0.6762, 0.5254, 0.1284], ["W", 0.0098, 0.3586, 0.0653], ["S", 0.6761, 0.0252, 0.002], ["S", 0.6766, 0.025, 0.1286], ["Nb", 0.5487, 0.0225, 0.7707], ["Nb", 0.7486, 0.7388, 0.5257], ["O", 0.9414, 0.7487, 0.7367], ["Nb", 0.8661, 0.4186, 0.6621], ["Nb", 0.7175, 0.9167, 0.2906], ["O", 0.2173, 0.6077, 0.4207], ["O", 0.5085, 0.5045, 0.4126], ["O", 0.898, 0.7202, 0.5532], ["O", 0.9098, 0.9466, 0.32], ["Ti", 0.2686, 0.4457, 0.305], ["O", 0.629, 0.7908, 0.3577], ["O", 0.3294, 0.4665, 0.597], ["Nb", 0.3851, 0.3112, 0.3755], ["O", 0.6873, 0.3894, 0.679], ["O", 0.1893, 0.6974, 0.7645], ["Ti", 0.7347, 0.4386, 0.348], ["Nb", 0.0223, 0.9897, 0.3797], ["O", 0.2031, 0.8504, 0.5796], ["O", 0.257, 0.4015, 0.3753], ["O", 0.09, 0.1798, 0.6671], ["Nb", 0.8082, 0.2789, 0.5272], ["O", 0.8721, 0.9496, 0.853], ["O", 0.5381, 0.3017, 0.3497], ["O", 0.4628, 0.7855, 0.7489], ["O", 0.9225, 0.9885, 0.743], ["O", 0.6872, 0.7977, 0.2393], ["O", 0.5174, 0.9463, 0.593], ["O", 0.8276, 0.2358, 0.6756], ["O", 0.018, 0.9219, 0.6493], ["O", 0.2135, 0.3533, 0.4796], ["Nb", 0.0953, 0.7379, 0.7108], ["O", 0.4681, 0.6781, 0.6577], ["O", 0.497, 0.4722, 0.6802], ["Nb", 0.5263, 0.3322, 0.7296], ["Nb", 0.9299, 0.143, 0.7036], ["O", 0.871, 0.6957, 0.242], ["O", 0.0776, 0.444, 0.6658], ["O", 0.1752, 0.5948, 0.5736], ["Nb", 0.6031, 0.4096, 0.4755], ["O", 0.5658, 0.2068, 0.7688], ["O", 0.2723, 0.7498, 0.6618], ["O", 0.213, 0.1359, 0.3699], ["O", 0.5517, 0.4687, 0.7753], ["O", 0.2536, 0.8167, 0.3569], ["O", 0.7389, 0.0554, 0.7599], ["O", 0.994, 0.2775, 0.3844], ["O", 0.7954, 0.1465, 0.5759], ["O", 0.3405, 0.1009, 0.6234], ["O", 0.9563, 0.5571, 0.3754], ["O", 0.7543, 0.6143, 0.3533], ["Nb", 0.1068, 0.4685, 0.7581], ["O", 0.6904, 0.7561, 0.7482], ["O", 0.3302, 0.2123, 0.72], ["O", 0.3884, 0.3818, 0.298], ["O", 0.0844, 0.3457, 0.2815], ["O", 0.648, 0.1332, 0.8533], ["O", 0.7114, 0.391, 0.4229], ["O", 0.1812, 0.5255, 0.8253], ["O", 0.5965, 0.5261, 0.5454], ["O", 0.0104, 0.2724, 0.7627], ["O", 0.8315, 0.9332, 0.5464], ["O", 0.5912, 0.8789, 0.8332], ["O", 0.7464, 0.6217, 0.4631], ["O", 0.0683, 0.6819, 0.4858], ["O", 0.4377, 0.6005, 0.811], ["Ti", 0.207, 0.0861, 0.6697], ["O", 0.7266, 0.1144, 0.4748], ["O", 0.6696, 0.4475, 0.2675], ["Nb", 0.2527, 0.5666, 0.6355], ["Nb", 0.099, 0.6968, 0.4086], ["O", 0.3859, 0.9222, 0.811], ["O", 0.9139, 0.0137, 0.4286], ["Nb", 0.3567, 0.7262, 0.8182], ["Nb", 0.7051, 0.98, 0.4268], ["O", 0.6821, 0.802, 0.4598], ["O", 0.6479, 0.3037, 0.5239], ["O", 0.5066, 0.8942, 0.4159], ["Nb", 0.5243, 0.5669, 0.6126], ["Nb", 0.8553, 0.8242, 0.6878], ["O", 0.7574, 0.0732, 0.3603], ["O", 0.5979, 0.7482, 0.5692], ["O", 0.2175, 0.9334, 0.7024], ["O", 0.5314, 0.9189, 0.2968], ["O", 0.4294, 0.2703, 0.4496], ["O", 0.9515, 0.4995, 0.7348], ["O", 0.8246, 0.1021, 0.2609], ["Nb", 0.4155, 0.8034, 0.3494], ["Ti", 0.7481, 0.9111, 0.7986], ["O", 0.3493, 0.6347, 0.31], ["Nb", 0.0564, 0.6842, 0.5616], ["Nb", 0.9055, 0.2456, 0.3159], ["Nb", 0.1264, 0.4079, 0.4375], ["Nb", 0.4909, 0.614, 0.7397], ["Nb", 0.38, 0.9443, 0.6348], ["O", 0.8827, 0.4302, 0.5835], ["Ti", 0.6644, 0.6669, 0.4004], ["O", 0.7299, 0.6839, 0.6427], ["O", 0.7843, 0.9626, 0.6567], ["O", 0.3612, 0.739, 0.8941], ["O", 0.9663, 0.3776, 0.4848], ["Ti", 0.7074, 0.9528, 0.5907], ["O", 0.8184, 0.3484, 0.311], ["O", 0.0345, 0.8369, 0.4038], ["O", 0.28, 0.5112, 0.7222], ["O", 0.495, 0.015, 0.6963], ["O", 0.9952, 0.6373, 0.6456], ["H", 0.7381, 0.5427, 0.2528], ["H", 0.9223, 0.7068, 0.2091], ["H", 0.5754, 0.4355, 0.2681], ["H", 0.8218, 0.7486, 0.2369], ["H", 0.4473, 0.7956, 0.9137], ["H", 0.6, 0.1779, 0.8691], ["H", 0.9701, 0.9851, 0.8449], ["H", 0.6367, 0.0586, 0.8773]]}, "definitions": "The barrier for holes is the channel's valence edge less the insulator's, and that for electrons is the insulator's conduction edge less the channel's. By our own rule, the glass's valence edge passes over one filled level for every 20 anions, which in oxides usually puts it 0.2 to 0.7 eV under the highest, and with nitrogen can put it further. Its conduction edge passes over up to as many empty levels that are spread over fewer than ten atoms.", "run_times": ["r²SCAN and HSE06 on the channel in our DFT code, 2 runs (3 to 12 atoms): 22 to 28 s each on 16 vCPUs (AMD EPYC, Intel Xeon).", "melt, quench and vibrations of the glass with PET-MAD, 6 runs (102 atoms): 1,759 to 2,333 s each on 4 vCPUs (AMD EPYC).", "r²SCAN relaxation of the glass in our DFT code, 6 runs (102 atoms): 398 to 823 s each on 16 vCPUs (AMD EPYC).", "levels of the glass in our DFT code, once with HSE06 and twice with dielectric-dependent PBE0, 6 runs (102 atoms): 441 to 710 s each on 16 vCPUs (AMD EPYC).", "melt and quench of the film with PET-MAD, 16 runs (114 atoms): 836 to 2,286 s each on 4 vCPUs (AMD EPYC, Intel Xeon).", "relaxation of the sheet on the film with PET-MAD and D3, 16 runs (150 atoms): 235 to 990 s each on 4 vCPUs (AMD EPYC, Intel Xeon).", "r²SCAN+rVV10 relaxation of the stack in our DFT code, 16 runs (150 atoms): 60 to 110 s each on 16 vCPUs (AMD EPYC)."]}